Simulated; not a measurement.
{"material": "amorphous Sb₃₁Ge₂₉Te₂₇Se₁₃", "family": "selector and phase-change alloys", "design": {"base": "Sb", "second": "Se", "second_percent": 13, "third": "Ge", "third_percent": 29, "fourth": "Te", "fourth_percent": 27}, "nominal_atomic_percent": {"Ge": 29.0, "Sb": 31.0, "Se": 13.0, "Te": 27.0}, "method": "A learned potential (a NEP) cooled 6 melts of about 100 atoms (starting temperature 1200 K) at 0.7 K/ps, under 0.3 GPa, and another, PET-MAD, annealed them. r²SCAN+rVV10 then relaxed each glass's atoms and volume at 0 K. The melts were cooled under a load, which was chosen to bring six trial glasses near their measured densities. So fast a quench leaves more disorder than a real glass has, and the composition may really crystallise or unmix. The cells were relaxed in r²SCAN+rVV10 at one k-point, without spin, first by VASP and then more tightly by our DFT code, which moved a cell's atoms by up to 0.73 Å. The density, the neighbours, the spectrum and HSE06's levels are our DFT code's, of the cells as it left them. The moduli, the formation energy and any dielectric constant are VASP's, of the cells as VASP had left them. A cell counts as relaxed if no force is over 0.15 eV/Å. A learned potential proposes how the ions follow a strain or a field, and directions in which it slides are pinned. That can leave one cell's modulus a fifth too high. The moduli are Voigt's averages, an upper bound. Neighbours are counted within 0.4 Å of the sum of their covalent radii but not across four-membered rings, and their means are over the atoms. The mean bond length averages each kind of bond's median. The formation energy is from the elements' crystals and molecules, whose runs had their own cutoff and k-meshes, with no correction. The electrons' responses are plain r²SCAN's. The spectrum is our DFT code's, of independent electrons on a 2×2×2 mesh, with the empty bands raised by HSE06's shift. Tauc's line is fitted where α is 100,000 to 400,000 per cm. The index is at 1550 nm, from that spectrum alone. The index leaves out the defects' absorption, below the Tauc gap or under 0.25 eV in r²SCAN. A nearly gapless cell's index can be a fifth from the others'. In plain r²SCAN the mean gap of the cells is 0.44 eV at Γ, but 0.20 eV on the spectrum's mesh, so a gap at Γ can overstate a cell's band gap.", "check_against_measurements": {"summary": "Against measurements on chalcogenide films and glasses, this method's mean error, and its root-mean-square error in a change, were: density 3% low and 4% (32 cases, and 1 with no value); Young's modulus 14% low and 20% (32 cases); index 7% high and 11% (18 cases); dielectric constant κ 4% high and 24% (8 cases, and 2 with no value); Tauc gap 22% low and 29% (27 cases). Over amorphous materials of all sorts, they were 1% high and 2% for 50 bond lengths, and 1% high and 13% for 53 coordination numbers. Between like materials the Tauc gap did no better than predicting no change. There were too few cases to judge dielectric constant κ. No formation energy or thermal conductivity was compared. The check didn't have our DFT code's relaxation, spectra and levels, so the errors with those are untested.", "properties": {"density": {"bar": "met", "least_change_taken_as_resolved": "10%"}, "Young's modulus": {"bar": "missed, with an error in a change of 20%, against a bar of 13% and 44% for predicting no change", "least_change_taken_as_resolved": "22%"}, "refractive index": {"bar": "missed, with an error in a change of 11%, against a bar of 3.5% and 22% for predicting no change", "least_change_taken_as_resolved": "13%"}, "mean bond length": {"bar": "missed, with an error in a change of 2.7% among films, against a bar of 2% and 22% for predicting no change", "least_change_taken_as_resolved": "4%"}, "mean coordination number": {"bar": "missed, with an error in a change of 13% (15% among films), against a bar of 10% and 69% for predicting no change", "least_change_taken_as_resolved": "17%"}}, "failed": {"Tauc gap, between like materials": "an error in a change of 29%, against a bar of 9% and 24% for predicting no change"}}, "density_g_per_cm3": {"mean": 5.606, "standard_error": 0.026, "cells": 6}, "youngs_modulus_gpa": null, "refractive_index": {"mean": 4.814, "standard_error": 0.039, "cells": 6}, "tauc_gap_ev": {"mean": 0.433, "standard_error": 0.042, "cells": 6}, "mean_coordination": {"mean": 2.973, "standard_error": 0.016, "cells": 6}, "mean_bond_length_angstrom": {"mean": 2.703, "standard_error": 0.007, "cells": 6}, "formation_energy_ev_per_atom": {"mean": 0.027, "standard_error": 0.003, "cells": 6}, "reuss_lower_bound_on_youngs_modulus_gpa": null, "neighbours": {"Ge": {"Ge": {"number": 0.816, "median_distance_angstrom": 2.509}, "Sb": {"number": 0.92, "median_distance_angstrom": 2.699}, "Se": {"number": 0.701, "median_distance_angstrom": 2.454}, "Te": {"number": 1.241, "median_distance_angstrom": 2.695}}, "Sb": {"Ge": {"number": 0.86, "median_distance_angstrom": 2.699}, "Sb": {"number": 1.247, "median_distance_angstrom": 2.909}, "Se": {"number": 0.274, "median_distance_angstrom": 2.658}, "Te": {"number": 0.823, "median_distance_angstrom": 2.864}}, "Se": {"Ge": {"number": 1.564, "median_distance_angstrom": 2.454}, "Sb": {"number": 0.654, "median_distance_angstrom": 2.658}}, "Te": {"Ge": {"number": 1.333, "median_distance_angstrom": 2.695}, "Sb": {"number": 0.944, "median_distance_angstrom": 2.864}, "Te": {"number": 0.025, "median_distance_angstrom": 2.985}}}, "spectrum": {"note": "Near and below the gap it includes the defect states that so fast a quench leaves. There one cell's transition can dominate, and so coarse a mesh can exaggerate it. Points that those lowest transitions dominate are left out.", "photon_energy_ev": [0.9, 1.4, 1.9, 2.4, 2.9, 3.4], "epsilon_2": [9.453, 13.443, 16.738, 18.312, 18.252, 17.06]}, "each_cells_hse06_gap_between_levels_at_gamma_ev": [0.479, 0.723, 0.726, 0.642, 0.423, 0.832], "hse06_shift_of_the_spectrum_ev": 0.241, "each_cells_refractive_index": [4.995, 4.781, 4.826, 4.785, 4.802, 4.784], "notes_on_the_results": {"why_null": "Values of youngs_modulus_gpa and reuss_lower_bound_on_youngs_modulus_gpa that aren't known to be sound are left out.", "remarks": ["Cell 1 gave no response to a field. As VASP had left it, its gap in r²SCAN is under 0.25 eV, which is too narrow for a finite field.", "Cell 2 gave no response to a field. The electrons didn't reach self-consistency.", "Cell 4 gave no response to a field. As VASP had left it, its gap in r²SCAN is under 0.25 eV on the spectrum's finer mesh, which is too narrow for a finite field, and its response is left out.", "HSE06's highest filled and lowest empty levels at Γ may be a defect's.", "HSE06's shift is how much further apart it puts the six levels on each side of the gap, on average, than r²SCAN does.", "Tauc's line is fitted to the cells' mean r²SCAN spectrum of independent electrons, raised by HSE06's shift, where α is 100,000 to 400,000 cm⁻¹.", "The cells that have a spectrum have a mean density of 5.606 g/cm³.", "These cells' mean spectrum absorbs at the index's wavelength (α is about 80,000 cm⁻¹), so that figure is the real part."]}, "run_times": ["melt and quench on a learned NEP in LAMMPS, and an anneal on PET-MAD-S 1.6, 6 runs (97 to 103 atoms): 1,062 to 1,618 s each on 4 vCPUs (AMD EPYC).", "r²SCAN+rVV10 relaxation in our DFT code, 6 runs (97 to 103 atoms): 79 to 158 s each on 8 vCPUs (AMD EPYC).", "r²SCAN optical spectrum and HSE06 levels in our DFT code, 6 runs (97 to 103 atoms): 111 to 311 s each on 16 vCPUs (AMD EPYC, Intel Xeon)."]}